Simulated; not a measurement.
{"material": "amorphous Si₀.₈Zr₀.₂O₂ on monolayer MoS₂", "family": "amorphous insulators on monolayer channels", "design": {"channel": "MoS2", "host": "Si", "guest": "Zr", "share": 0.2, "nitrogen": 0}, "what": "one periodic stack of amorphous Si₀.₈Zr₀.₂O₂ and monolayer MoS₂, with two interfaces", "formula": "Mo12Zr8H8O84S24Si32", "method": "A stack is periodic, with one perfect trigonal prismatic sheet of 12 formula units between the two faces of a film of the insulator. The film was melted and quenched alone by the learned potential PET-MAD, with every mass set to 25 u, and four hydrogens on each face, which extra anions balance (two H₂O in an oxide). Restraints kept it within 21 Å, the anions apart, and each hydrogen on an anion near its face. That potential, with D3's dispersion, laid the sheet on the film and set the stack's height. Then r²SCAN+rVV10 relaxed its atoms for up to about eight steps at Γ, and r²SCAN at one other k-point lined up the sheet and the film's middle by the potentials at their atoms. The insulator's edges are medians over 6 cells of the glass alone, which PET-MAD quenched and r²SCAN relaxed. They are from PBE0 with 1/ε∞ of exact exchange, in one snapshot of PET-MAD's zero-point and 300 K vibrations. The sheet is cut from the 2H crystal, as r²SCAN+rVV10 relaxes that. Its edges are the free sheet's in HSE06, each moved as spin–orbit coupling moves r²SCAN's. The code is our DFT code, but for the crystal, the spin–orbit shifts and the glass's ε∞, which are VASP's.", "check_against_measurements": {"summary": "This method failed its check, against 20 barriers for holes by photoemission on MoS₂ and WS₂ of one or more layers. A change of insulator was 1.31 eV off (root mean square), where 0.5 was allowed and predicting no change gives 1.28. The values were 1.0 eV off, and the worst, one each of TiO₂ and ZnO, 2.5 eV. Three changes of channel on silica were 0.95 eV off, against 0.57. Six conduction edges by internal photoemission were from 0.4 eV too low to 1.4 eV too high. These figures are from before hydrogen was tethered to the anions in the melt. The channel's gap, which the barrier for electrons subtracts, is unchecked, as are the density, the permittivity and the bonds.", "properties": {}}, "caveats": ["The barriers rest on the dipoles of the film's faces, which the potential and the assumed amount of hydrogen set, and the standard errors leave that out. The potential feels no long-range field, and nothing keeps a film unpolarised. So a stack's barriers are for the film's middle, between faces whose own can differ by 2 eV. An insulator that is grown on a sheet may meet it quite differently, and its screening of the sheet's gap isn't included.", "A stack has a gap if r²SCAN gives it over 0.3 eV at its one k-point. The others are averaged in, and the mean is unsound if they are the majority.", "By our own rule, a cell is partly crystallised if its cations' strongest Bragg peak is over half a perfect crystal's. Glassy ones have 0.15 to 0.4 of it, and some lie between.", "The hybrid's gaps of these glasses can miss those of real films by about 2 eV either way. Silica's is 9.9 eV against a measured 8.9 (Afanas'ev and Stesmans, 2000).", "The quick quench leaves defects in some films, such as molecules of water, or silicon with under four anions."], "against_photoemission": "This very pair wasn't compared. In the check's SiO₂ on monolayer MoS₂, the insulator's conduction edge over the channel's valence edge is 1.41 eV above one group's measured value. In the check's SiO₂ on multilayer MoS₂, the insulator's conduction edge over the channel's valence edge is 0.97 eV above one group's measured value. This design may miss by another amount.", "this_stack": {"electron_barrier_ev": 3.353, "hole_barrier_ev": 3.539, "r2scan_gap_at_one_k_point_ev": 2.125}, "mean_of_all_stacks": {"electron_barrier_ev": 2.997, "hole_barrier_ev": 3.896, "percent_with_a_gap": 100.0}, "partly_crystallised": false, "strongest_bragg_peak_of_the_cations": 0.185, "closest_pair_across_without_hydrogen": {"atoms": "S–O", "angstrom": 2.99}, "hydrogens_on_no_anion": 0, "oxygens_with_two_or_more_hydrogens": 0, "silicons_with_under_four_anions": 0, "quench_ps": 13.8, "structure_from_learned_potential": {"lattice_angstrom": [[11.0, 0.0, 0.0], [-5.5, 9.526, 0.0], [0.0, 0.0, 27.114]], "sites_fractional": [["Mo", 0.1827, 0.67, 0.0611], ["S", 0.8502, 0.3375, 0.0031], ["S", 0.8482, 0.3354, 0.117], ["Mo", 0.3487, 0.0032, 0.0607], ["S", 0.0164, 0.6709, 0.0039], ["S", 0.0155, 0.6692, 0.1187], ["Mo", 0.1825, 0.1703, 0.0616], ["S", 0.8507, 0.8373, 0.0047], ["S", 0.8491, 0.8371, 0.1187], ["Mo", 0.3494, 0.504, 0.0614], ["S", 0.0165, 0.1696, 0.0039], ["S", 0.0154, 0.1708, 0.1187], ["Mo", 0.5161, 0.8364, 0.0609], ["S", 0.1839, 0.5041, 0.0038], ["S", 0.1823, 0.5035, 0.1185], ["Mo", 0.5157, 0.3374, 0.0609], ["S", 0.1821, 0.0044, 0.0042], ["S", 0.1835, 0.004, 0.1187], ["Mo", 0.6818, 0.6702, 0.0612], ["S", 0.3482, 0.3372, 0.0042], ["S", 0.3497, 0.3374, 0.1186], ["Mo", 0.8492, 0.0039, 0.0613], ["S", 0.5154, 0.6697, 0.0038], ["S", 0.5159, 0.6711, 0.1186], ["Mo", 0.6828, 0.1691, 0.06], ["S", 0.3493, 0.8364, 0.0037], ["S", 0.3498, 0.8374, 0.1182], ["Mo", 0.8491, 0.5037, 0.0608], ["S", 0.5154, 0.1707, 0.0036], ["S", 0.5177, 0.1702, 0.1171], ["Mo", 0.017, 0.8371, 0.0616], ["S", 0.6823, 0.5042, 0.0036], ["S", 0.6825, 0.504, 0.1181], ["Mo", 0.0167, 0.3367, 0.0608], ["S", 0.6826, 0.0018, 0.0033], ["S", 0.6818, 0.0037, 0.1182], ["Si", 0.1628, 0.17, 0.6709], ["O", 0.7057, 0.8507, 0.4777], ["O", 0.3263, 0.6073, 0.7689], ["Zr", 0.797, 0.4073, 0.6985], ["Si", 0.6325, 0.4515, 0.7945], ["O", 0.2622, 0.5908, 0.3951], ["Si", 0.4105, 0.1942, 0.8521], ["Si", 0.6197, 0.3806, 0.5164], ["O", 0.4245, 0.4797, 0.392], ["O", 0.0799, 0.7164, 0.4613], ["Zr", 0.9727, 0.3062, 0.4518], ["O", 0.0086, 0.4653, 0.4937], ["Si", 0.7176, 0.8349, 0.743], ["O", 0.9849, 0.0487, 0.3253], ["O", 0.3864, 0.0453, 0.303], ["O", 0.6242, 0.3971, 0.6665], ["Si", 0.3221, 0.5931, 0.5306], ["O", 0.369, 0.5434, 0.6599], ["O", 0.0872, 0.9383, 0.5603], ["O", 0.7642, 0.1542, 0.2342], ["O", 0.1662, 0.0464, 0.2664], ["O", 0.0845, 0.5367, 0.3211], ["O", 0.8276, 0.7942, 0.7196], ["O", 0.369, 0.0342, 0.5717], ["O", 0.7399, 0.8291, 0.3418], ["O", 0.6502, 0.1372, 0.705], ["O", 0.0768, 0.8302, 0.7107], ["O", 0.217, 0.6911, 0.703], ["O", 0.0166, 0.0349, 0.6892], ["O", 0.8598, 0.0388, 0.4086], ["O", 0.4088, 0.1696, 0.2191], ["O", 0.6991, 0.5716, 0.8368], ["O", 0.8888, 0.5617, 0.3678], ["O", 0.9608, 0.5753, 0.6701], ["O", 0.4488, 0.0952, 0.8871], ["Si", 0.2916, 0.9914, 0.6245], ["Zr", 0.4566, 0.4836, 0.3203], ["O", 0.7017, 0.7975, 0.8006], ["O", 0.4605, 0.2531, 0.5095], ["Zr", 0.1463, 0.8768, 0.8296], ["O", 0.3277, 0.551, 0.3045], ["O", 0.5778, 0.7345, 0.7111], ["O", 0.2011, 0.2021, 0.5385], ["O", 0.8066, 0.145, 0.4847], ["Zr", 0.6479, 0.6994, 0.5266], ["O", 0.548, 0.2975, 0.8199], ["O", 0.383, 0.2884, 0.3], ["Zr", 0.3729, 0.4858, 0.7284], ["Si", 0.9661, 0.7808, 0.5741], ["O", 0.8786, 0.8103, 0.4255], ["O", 0.7489, 0.0629, 0.3229], ["Zr", 0.998, 0.7439, 0.4009], ["O", 0.6797, 0.1098, 0.5683], ["O", 0.3664, 0.2904, 0.8853], ["O", 0.8386, 0.7534, 0.5396], ["O", 0.9078, 0.815, 0.2752], ["O", 0.1697, 0.8511, 0.8991], ["Si", 0.8029, 0.1367, 0.7028], ["Si", 0.8136, 0.3206, 0.2425], ["O", 0.9429, 0.8084, 0.8263], ["Si", 0.3704, 0.8972, 0.2843], ["O", 0.1397, 0.2569, 0.6269], ["Zr", 0.536, 0.7099, 0.6371], ["Si", 0.8559, 0.9298, 0.4514], ["Si", 0.0408, 0.9463, 0.3035], ["O", 0.1852, 0.8207, 0.6277], ["O", 0.556, 0.9224, 0.6452], ["O", 0.7266, 0.8908, 0.2495], ["Si", 0.3114, 0.4941, 0.4264], ["O", 0.514, 0.0504, 0.4929], ["O", 0.2447, 0.2784, 0.715], ["Si", 0.5085, 0.9889, 0.6925], ["O", 0.8199, 0.3585, 0.3008], ["O", 0.7022, 0.3519, 0.2145], ["O", 0.8222, 0.1069, 0.6452], ["O", 0.252, 0.8214, 0.2416], ["Si", 0.3054, 0.7374, 0.7543], ["O", 0.7522, 0.7903, 0.8928], ["Si", 0.6907, 0.0121, 0.2667], ["Si", 0.8337, 0.9987, 0.351], ["O", 0.2368, 0.6754, 0.5265], ["Si", 0.2509, 0.3172, 0.5819], ["Si", 0.747, 0.7805, 0.2848], ["O", 0.4509, 0.8845, 0.7388], ["O", 0.9295, 0.7949, 0.6316], ["O", 0.4638, 0.6866, 0.5618], ["O", 0.0936, 0.8841, 0.3472], ["O", 0.4073, 0.3564, 0.6013], ["O", 0.773, 0.0026, 0.7363], ["O", 0.3864, 0.5784, 0.4776], ["O", 0.2253, 0.7737, 0.7958], ["Si", 0.1059, 0.7231, 0.6765], ["Si", 0.0769, 0.629, 0.5098], ["O", 0.997, 0.0276, 0.4834], ["Si", 0.5742, 0.4347, 0.6159], ["O", 0.9684, 0.4187, 0.2187], ["O", 0.7051, 0.8751, 0.5884], ["O", 0.7141, 0.3124, 0.4973], ["Si", 0.3961, 0.0857, 0.5142], ["Si", 0.9256, 0.4483, 0.3447], ["O", 0.7594, 0.4561, 0.7623], ["O", 0.9025, 0.2988, 0.715], ["O", 0.6256, 0.6025, 0.6102], ["Si", 0.249, 0.6155, 0.3368], ["O", 0.5264, 0.4765, 0.761], ["O", 0.1705, 0.3495, 0.4403], ["Si", 0.3346, 0.1398, 0.2738], ["O", 0.4015, 0.0278, 0.6693], ["O", 0.658, 0.4003, 0.5747], ["O", 0.2366, 0.4436, 0.5575], ["O", 0.3205, 0.7836, 0.3286], ["O", 0.9212, 0.3454, 0.3878], ["Si", 0.1291, 0.048, 0.5155], ["O", 0.0038, 0.661, 0.5566], ["O", 0.5227, 0.9363, 0.2634], ["O", 0.2761, 0.0806, 0.8213], ["O", 0.6288, 0.6177, 0.2828], ["Si", 0.7783, 0.7429, 0.839], ["Si", 0.6791, 0.1514, 0.5101], ["O", 0.6276, 0.521, 0.4958], ["Si", 0.6997, 0.0101, 0.6067], ["Si", 0.9645, 0.8688, 0.6858], ["O", 0.2463, 0.0255, 0.4854], ["O", 0.2316, 0.0903, 0.6415], ["H", 0.2728, 0.8616, 0.2091], ["H", 0.6027, 0.2834, 0.2167], ["H", 0.0389, 0.4828, 0.2414], ["H", 0.3733, 0.2062, 0.1942], ["H", 0.5272, 0.1429, 0.9091], ["H", 0.8103, 0.7925, 0.9196], ["H", 0.2641, 0.9067, 0.9117], ["H", 0.4364, 0.3877, 0.8887]]}, "structure_after_r2scan": {"lattice_angstrom": [[11.0, 0.0, 0.0], [-5.5, 9.526, 0.0], [0.0, 0.0, 27.114]], "sites_fractional": [["Mo", 0.213, 0.6595, 0.0601], ["S", 0.8809, 0.3268, 0.0019], ["S", 0.8789, 0.3248, 0.1166], ["Mo", 0.3802, 0.9933, 0.0599], ["S", 0.0469, 0.6597, 0.0024], ["S", 0.0461, 0.6585, 0.1179], ["Mo", 0.213, 0.1595, 0.0604], ["S", 0.8817, 0.8267, 0.0029], ["S", 0.8796, 0.8259, 0.1176], ["Mo", 0.3801, 0.4939, 0.0602], ["S", 0.0474, 0.1597, 0.0024], ["S", 0.0461, 0.1599, 0.1179], ["Mo", 0.5469, 0.8265, 0.0598], ["S", 0.2138, 0.4935, 0.0024], ["S", 0.2128, 0.493, 0.1178], ["Mo", 0.5476, 0.3269, 0.0599], ["S", 0.213, 0.9933, 0.0032], ["S", 0.2135, 0.9923, 0.1179], ["Mo", 0.713, 0.6597, 0.0596], ["S", 0.3795, 0.3267, 0.0028], ["S", 0.3807, 0.3269, 0.1176], ["Mo", 0.8804, 0.9933, 0.06], ["S", 0.5459, 0.6595, 0.0022], ["S", 0.5473, 0.6605, 0.1177], ["Mo", 0.7139, 0.1592, 0.0592], ["S", 0.3796, 0.8262, 0.0023], ["S", 0.3803, 0.8268, 0.1175], ["Mo", 0.8799, 0.4929, 0.0598], ["S", 0.5472, 0.1601, 0.0022], ["S", 0.5483, 0.1594, 0.1169], ["Mo", 0.0471, 0.8257, 0.0603], ["S", 0.7135, 0.4932, 0.002], ["S", 0.7137, 0.4943, 0.1171], ["Mo", 0.047, 0.3264, 0.0598], ["S", 0.7139, 0.9921, 0.002], ["S", 0.7135, 0.9932, 0.1173], ["Si", 0.1556, 0.1689, 0.6717], ["O", 0.698, 0.8511, 0.4786], ["O", 0.3211, 0.6088, 0.7696], ["Zr", 0.7905, 0.4097, 0.6995], ["Si", 0.6298, 0.4586, 0.7951], ["O", 0.2548, 0.5921, 0.3961], ["Si", 0.3817, 0.2198, 0.8453], ["Si", 0.6106, 0.3812, 0.5181], ["O", 0.4174, 0.4812, 0.3922], ["O", 0.0725, 0.7166, 0.4626], ["Zr", 0.9657, 0.3043, 0.4521], ["O", 0.0001, 0.4634, 0.4939], ["Si", 0.7119, 0.8393, 0.7438], ["O", 0.9797, 0.0471, 0.3266], ["O", 0.3801, 0.0472, 0.3028], ["O", 0.6164, 0.3979, 0.668], ["Si", 0.3128, 0.5919, 0.5313], ["O", 0.363, 0.5396, 0.6625], ["O", 0.08, 0.9347, 0.5608], ["O", 0.7635, 0.155, 0.2356], ["O", 0.1582, 0.0435, 0.2661], ["O", 0.0778, 0.5425, 0.3226], ["O", 0.8193, 0.7944, 0.7204], ["O", 0.3622, 0.0333, 0.5724], ["O", 0.7338, 0.8287, 0.3432], ["O", 0.6423, 0.1376, 0.7054], ["O", 0.0706, 0.8315, 0.7115], ["O", 0.2121, 0.6928, 0.7032], ["O", 0.0088, 0.034, 0.6896], ["O", 0.8552, 0.0397, 0.4097], ["O", 0.4032, 0.1693, 0.2187], ["O", 0.6978, 0.5798, 0.8368], ["O", 0.8791, 0.5615, 0.3693], ["O", 0.9541, 0.5776, 0.6709], ["O", 0.3967, 0.159, 0.8988], ["Si", 0.2836, 0.9912, 0.625], ["Zr", 0.4467, 0.4825, 0.3203], ["O", 0.6929, 0.8024, 0.8014], ["O", 0.4516, 0.2533, 0.5113], ["Zr", 0.1396, 0.8839, 0.8249], ["O", 0.3195, 0.5528, 0.3052], ["O", 0.5726, 0.7439, 0.7114], ["O", 0.1917, 0.2, 0.5408], ["O", 0.7968, 0.1451, 0.4847], ["Zr", 0.6388, 0.7008, 0.5282], ["O", 0.5376, 0.3058, 0.8209], ["O", 0.3717, 0.2874, 0.2992], ["Zr", 0.3646, 0.4814, 0.7311], ["Si", 0.9568, 0.7786, 0.5748], ["O", 0.8739, 0.8121, 0.4265], ["O", 0.7443, 0.0633, 0.3243], ["Zr", 0.9926, 0.7446, 0.4016], ["O", 0.6706, 0.1097, 0.5685], ["O", 0.3152, 0.3233, 0.8503], ["O", 0.83, 0.7541, 0.5404], ["O", 0.9007, 0.8125, 0.277], ["O", 0.1602, 0.8713, 0.8953], ["Si", 0.7955, 0.1384, 0.7031], ["Si", 0.8121, 0.3211, 0.2433], ["O", 0.9367, 0.8167, 0.8214], ["Si", 0.366, 0.8994, 0.2849], ["O", 0.1333, 0.2594, 0.6289], ["Zr", 0.5253, 0.7089, 0.639], ["Si", 0.8491, 0.9301, 0.4528], ["Si", 0.0351, 0.9449, 0.3042], ["O", 0.1784, 0.8203, 0.6282], ["O", 0.5448, 0.9234, 0.6453], ["O", 0.7213, 0.8908, 0.2511], ["Si", 0.304, 0.4948, 0.4267], ["O", 0.5057, 0.0517, 0.493], ["O", 0.2395, 0.2739, 0.7164], ["Si", 0.4997, 0.9901, 0.6932], ["O", 0.8144, 0.3599, 0.3015], ["O", 0.7011, 0.3509, 0.2145], ["O", 0.8118, 0.106, 0.6456], ["O", 0.2486, 0.8217, 0.242], ["Si", 0.2994, 0.7382, 0.755], ["O", 0.7589, 0.8016, 0.8928], ["Si", 0.6868, 0.0133, 0.2679], ["Si", 0.8287, 0.9984, 0.3521], ["O", 0.2268, 0.6734, 0.5278], ["Si", 0.2433, 0.3174, 0.5835], ["Si", 0.7404, 0.7798, 0.2862], ["O", 0.4439, 0.8867, 0.7399], ["O", 0.9216, 0.7938, 0.6324], ["O", 0.4535, 0.6844, 0.5632], ["O", 0.0898, 0.8839, 0.3479], ["O", 0.4003, 0.3577, 0.6022], ["O", 0.7706, 0.0077, 0.7373], ["O", 0.3775, 0.5789, 0.4782], ["O", 0.2173, 0.7722, 0.7962], ["Si", 0.1, 0.7242, 0.6773], ["Si", 0.0672, 0.6267, 0.5106], ["O", 0.9882, 0.0287, 0.4856], ["Si", 0.567, 0.4366, 0.6174], ["O", 0.9682, 0.4177, 0.2205], ["O", 0.6943, 0.8737, 0.5895], ["O", 0.7055, 0.3143, 0.4985], ["Si", 0.3878, 0.0859, 0.5149], ["Si", 0.9187, 0.4504, 0.3455], ["O", 0.756, 0.4564, 0.7641], ["O", 0.8954, 0.3008, 0.7147], ["O", 0.6181, 0.6043, 0.6116], ["Si", 0.2424, 0.6187, 0.3378], ["O", 0.5318, 0.4886, 0.7588], ["O", 0.1643, 0.3488, 0.4406], ["Si", 0.3269, 0.1393, 0.2728], ["O", 0.3912, 0.0282, 0.6707], ["O", 0.6504, 0.4009, 0.5762], ["O", 0.2276, 0.4418, 0.5579], ["O", 0.3154, 0.7867, 0.3296], ["O", 0.9167, 0.3476, 0.3884], ["Si", 0.121, 0.0472, 0.517], ["O", 0.992, 0.6566, 0.5574], ["O", 0.519, 0.9393, 0.2646], ["O", 0.2722, 0.085, 0.8136], ["O", 0.6206, 0.6173, 0.2837], ["Si", 0.7752, 0.7506, 0.8384], ["Si", 0.6703, 0.1527, 0.5104], ["O", 0.6165, 0.5213, 0.4981], ["Si", 0.6889, 0.0093, 0.6071], ["Si", 0.9563, 0.8678, 0.6867], ["O", 0.2381, 0.0265, 0.4861], ["O", 0.2225, 0.0901, 0.6408], ["H", 0.2692, 0.8602, 0.2093], ["H", 0.6018, 0.282, 0.2163], ["H", 0.035, 0.4932, 0.241], ["H", 0.3753, 0.2132, 0.1937], ["H", 0.4856, 0.2022, 0.9156], ["H", 0.8247, 0.8108, 0.918], ["H", 0.2407, 0.9452, 0.9122], ["H", 0.3432, 0.3844, 0.8787]]}, "definitions": "The barrier for holes is the channel's valence edge less the insulator's, and that for electrons is the insulator's conduction edge less the channel's. By our own rule, the glass's valence edge passes over one filled level for every 20 anions, which in oxides usually puts it 0.2 to 0.7 eV under the highest, and with nitrogen can put it further. Its conduction edge passes over up to as many empty levels that are spread over fewer than ten atoms.", "run_times": ["r²SCAN and HSE06 on the channel in our DFT code, 2 runs (3 to 12 atoms): 8 to 30 s each on 16 vCPUs (AMD EPYC, Intel Xeon).", "melt, quench and vibrations of the glass with PET-MAD, 6 runs (105 atoms): 2,096 to 2,919 s each on 4 vCPUs (AMD EPYC).", "r²SCAN relaxation of the glass in our DFT code, 6 runs (105 atoms): 147 to 298 s each on 16 vCPUs (AMD EPYC, Intel Xeon).", "levels of the glass in our DFT code, once with HSE06 and twice with dielectric-dependent PBE0, 6 runs (105 atoms): 172 to 448 s each on 16 vCPUs (AMD EPYC, Intel Xeon).", "melt and quench of the film with PET-MAD, 16 runs (132 atoms): 1,744 to 2,681 s each on 4 vCPUs (AMD EPYC).", "relaxation of the sheet on the film with PET-MAD and D3, 16 runs (168 atoms): 246 to 754 s each on 4 vCPUs (AMD EPYC, Intel Xeon).", "r²SCAN+rVV10 relaxation of the stack in our DFT code, 16 runs (168 atoms): 66 to 124 s each on 16 vCPUs (AMD EPYC, Intel Xeon)."]}